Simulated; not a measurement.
{"property": "adsorption energy beyond DFT", "adsorbate": "HCl", "adsorbate_name": "hydrogen chloride", "adsorbate_formula": "HCl", "surface": "Mo(110), with half a layer of O in threefold hollows (2×1)", "series": ["Adsorption of the hydrides of Si, P, S and Cl on Mo(110), with half a layer of O in threefold hollows (2×1), changing the element", "Adsorption of the hydrogen halides on Mo(110), with half a layer of O in threefold hollows (2×1), changing the halogen", "Adsorption of chlorinating gases on Mo(110), with half a layer of O in threefold hollows (2×1), changing the gas", "Adsorption of HCl on metals with adsorbed O, changing the metal, with its usual cover of O", "Adsorption of HCl on the metals, nitrides and oxides that meet in selective deposition, changing the surface"], "definition": "The energy of the slab with one adsorbate, less those of the relaxed clean slab and the free adsorbate, so that a negative one means binding. It has no zero-point, thermal or spin–orbit term.", "slab": "The slab was cut from the bulk crystal, with 4 atomic layers. The lowest 2 are held at the bulk's places. Its cell has 64 Mo and 8 O, and one adsorbate on one side, which is 0.89 per nm².", "structures": "A value beyond DFT is from single points on r²SCAN+rVV10's lattice and structures, and not at its own minimum. The structure with the adsorbate is the lowest found in which it stays whole, from poses that learned potentials proposed. Its Cl is near enough to the surface's Mo for a long or partial bond. It donates 1 hydrogen bond.", "methods": {"RPA": "Exact exchange and the RPA's correlation on PBEsol's orbitals, with PAW, cutoffs of 570 eV for the orbitals and 200 eV for the response, and the DFT code's own corrections for that cutoff and for the mesh. It takes the whole slab, without spin, in a cell 22 Å high, with a shifted 2×2 mesh, and the free adsorbate in a box. The slab has Fermi–Dirac smearing of 0.1 eV.", "the functionals": "Plane-wave PAW DFT, with a dipole correction and Gaussian smearing of 0.2 eV, extrapolated to none. r²SCAN+rVV10 relaxed the slabs at a cutoff of 570 eV with a Γ-centred 3×3 mesh. rev-vdW-DF2 and vdW-DF2 each relaxed the lowest structure and its references again, with no search of its own (so a looser form may be lower in it) and with the slab scaled to its own lattice, at 510 eV (570 for vdW-DF2). The free adsorbate is in a box, at Γ with 0.01 eV of smearing. The DFT code's cutoffs are the middle of a smooth edge, and its single points have its search for lower electronic states. The slab's runs have no spin."}, "known_errors": {"beyond DFT": "This sort of face and adsorbate is unchecked against measurements. Against 16 measured energies of NH₃ and small organic molecules on Cu, Ag, Au and Pt, RPA erred by 0.12 eV (18%) on average, and missed our marks for changes between like cases; r²SCAN+rVV10 erred by 0.22 eV (31%) in the same cases. In tests of convergence alone, a finer mesh or a higher response cutoff moved the RPA by 0.01 eV (1%) on average.", "the functionals": "This sort of face wasn't checked against measurements. On others r²SCAN+rVV10 mostly bound small adsorbates too strongly, with mean errors of 23% for atoms, radicals and CO on bare metals, 31% for other molecules there and 41% on bare conducting compounds. Against the RPA on its own structures, on Cu, Ru, Mo and TiN, r²SCAN+rVV10 bound molecules more strongly by 0.42 eV on average (44%, in 38 cases), and atoms and radicals by 0.45 eV (12%, in 17). rev-vdW-DF2 did so by 21% and 13%. In 70 random cases, two searches that were at least as thorough as this one differed by over 0.05 eV in five (by up to 1.2 eV, or about 50%), and in a sixth only one of them found a minimum with the molecule whole. So a lower structure is missed in a few per cent or more. In 25 cases, 1.3 to 2 times the area moved the energy by 0.02 eV on average (1%), and 0.19 at most. On ten metallic faces two more held layers moved CO's and O's energies by 0.06 eV on average (2%), and by 0.13 at most."}, "notes": ["The pattern of O is borrowed from W(110).", "In r²SCAN+rVV10 the search also met a lower product of a reaction, so the whole adsorbate is at best metastable."], "adsorption_energy_eV": {"RPA": -0.25, "r²SCAN+rVV10": -0.42, "rev-vdW-DF2": -0.35, "vdW-DF2": -0.28}, "agreement": "All the methods agree on the sign.", "structure": {"about": "In Å, from the slab's nearest atom, with z along the outward normal.", "cell_ang": [[10.891, 0.0, 0.0], [-3.63, 10.268, 0.0], [0.0, 0.0, 25.0]], "adsorbate": ["Cl 2.18 1.44 1.68", "H 1.10 0.74 1.43"], "nearest_atoms_of_the_slab": ["O 0.00 0.00 0.00", "Mo 0.48 1.63 -1.18", "Mo 3.08 1.71 -1.15", "O -0.93 2.57 -0.03", "Mo 1.40 -0.95 -1.16", "O 4.55 2.59 -0.02", "O 0.88 -2.57 -0.03", "O 5.41 0.00 -0.03", "Mo -1.45 -0.83 -1.20", "Mo 2.19 4.31 -1.23"]}, "run_times": ["the RPA on PBEsol's orbitals, in the DFT code, 3 runs (2 to 74 atoms): 21 to 193 s each on one H200."]}